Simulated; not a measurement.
{"formula": "Ta2NiS4", "space_group": "P-3m1", "property": "magnetic moments under pressure", "method": {"name": "r²SCAN+rVV10, from cells of slightly less and more volume with the shape and atoms relaxed, at 0 K", "program": "dft", "known_error": "In our tests of r²SCAN on three strongly magnetic metals, the net moment's fall with pressure was within 12% of the measured one in two of them, but three times too small in YFe₂, and in 29 crystals whose d ln m/d ln V was 1 or more, another meta-GGA found no magnetic order in half, and typically differed by a factor of two in the rest."}, "notes": ["Its molecules, chains or layers are only weakly bound to one another, so the modulus, and any slope per GPa, is rough.", "The values leave out spin–orbit coupling.", "The remaining notes are on the crystal's structure and ground state.", "Without a U, r²SCAN+rVV10 can turn an insulating sulfide or selenide with moments into a metal, as r²SCAN did GaV₄S₈ in our tests, though most such metals had no gap in HSE06 either.", "r²SCAN+rVV10 can give a metal moments that are too large, or that the real one lacks, and can choose the wrong order."], "caution": "The crystal's structure or ground state is in some doubt; see the notes after the results.", "values": {"log_moment_slope_with_log_volume": 0.54, "hydrostatic_bulk_modulus_GPa": 61.9}, "structure": {"cell": {"a": 3.336, "c": 11.994}, "sites": [["Ni", "1a", 0, 0, 0], ["Ta", "2c", 0, 0, 0.2477], ["S", "2d", "1/3", "2/3", 0.116], ["S", "2d", "1/3", "2/3", 0.3758]], "relaxed_in": "r²SCAN+rVV10", "starting_structure": "a calculated one from the Materials Project"}, "ground_state": {"method": "r²SCAN+rVV10", "program": "dft", "energy_above_hull_meV_per_atom": 66, "magnetic_order": "antiferromagnetic"}, "notes_on_the_results": {"notes": ["With 2% less and more volume (steps of 0.02 in ln V), and the shape and atoms relaxed, in the same magnetic order, the pressure changes by +1.44 and −1.04 GPa, which is a bulk modulus of 61.9 GPa. Each 1% of volume changes a by 0.15% and c by 0.70%.", "The integral of the spin density's size, which is 0.18 μB per atom, changes by −1.32% when squeezed and by +0.84% when stretched, so d ln m/d ln V is 0.54.", "The remaining notes are on the crystal's structure and ground state.", "In its magnetic order, a distortion strains the crystal by up to 0.3% and shifts atoms by up to 0.06 Å, which is averaged out in the structure that is given."]}, "run_times": {"this_property": ["r²SCAN+rVV10 relaxation in a fixed cell, 9 runs (28 atoms, 180 k-points, spin-polarised): from 99 s (4 steps) to 4.5 min (5 steps) on 16 vCPUs, summing to 26 min."]}}